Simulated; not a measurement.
{"formula": "Na7Co2O6", "space_group": "Cc", "property": "orbital make-up of the electronic states", "method": {"name": "r²SCAN+U (U = 2.3 eV on Co), with Löwdin's projections of the states", "program": "our DFT code", "known_error": "In our tests on eleven compounds of Cr to Ni, VASP's U, which acts on other orbitals than our DFT code's, gave the d states 1 to 9 points more of the valence edge, in one made the lowest empty state another band's, and moved the d states' centre up by up to 0.4 eV and the anion's p down by up to 0.6 in the five where those were compared, while another choice of orbitals often changes a share by 10 to 60% of itself."}, "notes": ["Our DFT code projects the states on free atoms' orbitals, made orthogonal by Löwdin's method, and our own script averages over energy, so counts and shares are approximate.", "A shell's centre is the mean energy of the middle 80% of its filled states, over all its element's atoms, and its marks are the means around their 10% and 90% points. Its count includes its share of the bonds, so a formally empty shell has one too.", "What a shell has below the lowest energy that is counted, as in the 2s bands of N, O and F, is left out, so its count can be short.", "Energies are from the valence-band top, and states are counted down to −12 eV. A shell may have gaps between its marks, so its centre is a mean and needn't be a level. Weight in a distant band can pull a mark far out, and the centre too.", "The U lowers the filled states of the shell that it acts on and raises the empty ones, so these figures depend on its size.", "The shares of the highest filled and the lowest empty state are means over any states that are degenerate with them. Those within 0.3 eV can differ, since a flatter band nearby can outweigh that state.", "The rest of the states lies in shells that aren't named, such as most elements' outer s, or in no orbital, as between the atoms. Most metals' empty p shells aren't projected on, so their neighbours' counts and shares take in part of that weight.", "The remaining notes are on the crystal's structure and ground state.", "In our tests on oxides, the gap in r²SCAN with a U missed measured ones by 0.5 eV on average, and was about as often too wide as too narrow.", "r²SCAN+U can choose the wrong magnetic order, or give one to a crystal that really has none.", "With a U, an order of the d orbitals can distort a crystal far more than it really does."], "caution": "The crystal's structure or ground state is in some doubt; see the notes after the results.", "structure": {"cell": {"a": 14.459, "b": 5.753, "c": 10.585, "beta": 105.13}, "sites": [["Na", "4a", 0, 0.0324, 0], ["Na", "4a", 0.0499, 0.4597, 0.3904], ["Na", "4a", 0.1027, 0.0993, 0.7853], ["Na", "4a", 0.205, 0.1276, 0.5387], ["Na", "4a", 0.2639, 0.4316, 0.943], ["Na", "4a", 0.3257, 0.1394, 0.3439], ["Na", "4a", 0.4369, 0.0944, 0.0955], ["Co", "4a", 0.143, 0.3868, 0.1564], ["Co", "4a", 0.3893, 0.3858, 0.7317], ["O", "4a", 0.09, 0.3178, 0.6037], ["O", "4a", 0.1438, 0.234, 0.9979], ["O", "4a", 0.1732, 0.264, 0.3207], ["O", "4a", 0.3649, 0.2704, 0.5702], ["O", "4a", 0.3855, 0.2264, 0.8747], ["O", "4a", 0.4376, 0.3318, 0.2693]], "relaxed_in": "r²SCAN+U (U = 2.3 eV on Co)", "starting_structure": "a measured one from the Crystallography Open Database"}, "values": {"filled_shells": {"Co 3d": {"electrons_per_atom": 7.0, "centre_eV": -4.24, "lower_mark_eV": -7.2, "upper_mark_eV": -0.7}, "O 2p": {"electrons_per_atom": 5.3, "centre_eV": -2.72, "lower_mark_eV": -4.5, "upper_mark_eV": -1.0}}, "shares_within_0.3_eV_of_the_valence_band_top_percent": {"O 2p": 57, "Co 3d": 40, "the rest": 3}, "shares_within_0.3_eV_of_the_conduction_band_bottom_percent": {"Co 3d": 75, "O 2p": 22, "the rest": 3}, "shares_of_the_highest_filled_state_percent": {"Co 3d": 53, "O 2p": 45, "the rest": 2}, "shares_of_the_lowest_empty_state_percent": {"Co 3d": 79, "O 2p": 19, "the rest": 3}, "other_spins_edge_below_the_valence_band_top_eV": 0.13, "other_spins_edge_above_the_conduction_band_bottom_eV": 0.69, "top_and_bottom_have_opposite_spins": true}, "ground_state": {"method": "r²SCAN+U", "program": "our DFT code", "energy_above_hull_meV_per_atom": 5, "magnetic_order": "ferrimagnetic"}, "notes_on_the_results": {"notes": ["The remaining notes are on the crystal's structure and ground state.", "The crystal's relaxation began in space group C2/c with 30 atoms in the primitive cell, and didn't keep that symmetry.", "The electrons with a U may settle in several states, and this is the lowest that a search found in this cell."]}, "run_times": {"this_property": ["Our DFT code, r²SCAN+U single point with density of states (30 atoms, 75 k-points, 726-point k-mesh for the density of states, spin-polarised): 8.5 min on 16 vCPUs (AMD EPYC)."]}}